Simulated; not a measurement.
{"property": "adsorption energy", "adsorbate": "Mo(NMe2)4", "adsorbate_name": "tetrakis(dimethylamido)molybdenum", "adsorbate_formula": "C8H24MoN4", "surface": "Ru(0001), with a quarter layer of O in hcp hollows (2×2)", "series": ["Adsorption of compounds of Mo on Ru(0001), with a quarter layer of O in hcp hollows (2×2), changing the ligands", "Adsorption of the compounds M(NMe2)4 on Ru(0001), with a quarter layer of O in hcp hollows (2×2), changing the central atom M", "Adsorption of Mo(NMe2)4 on metals with adsorbed O, changing the metal, with its usual cover of O", "Adsorption of Mo(NMe2)4 on the metals, nitrides and oxides that meet in selective deposition, changing the surface", "Adsorption of Mo(NMe2)4 on Ru(0001), changing how the surface is ended"], "definition": "The energy of the slab with one adsorbate, less those of the relaxed clean slab and the free adsorbate, so that a negative one means binding. It has no zero-point, thermal or spin–orbit term.", "method": "Plane-wave PAW DFT in our DFT code, with a dipole correction and Gaussian smearing of 0.2 eV, extrapolated to none. r²SCAN+rVV10 relaxed the slabs at a cutoff of 570 eV with a shifted 2×2 mesh, and their energies are single points with a shifted 3×3 mesh. rev-vdW-DF2 and vdW-DF2 each relaxed the lowest structure and its references again, with no search of its own (so a looser form may be lower in it) and with the slab scaled to its own lattice, at 510 eV (570 for vdW-DF2). VASP 6.6.1 repeated the main single points at 600 eV, from two starts of the spins and with a free moment. Its slabs had real-space projectors, and each of their starts began with a rough run in RPBE. The free adsorbate is in a box, at Γ with 0.01 eV of smearing, relaxed from a conformer that the learned potential OrbMol chose. Our DFT code's cutoffs are the middle of a smooth edge, and its single points have its search for lower electronic states. The slab's runs have no spin, and that with the adsorbate was tested for a magnetic state.", "slab": "The slab was cut from the bulk crystal, with 4 atomic layers. The lowest 2 are held at the bulk's places. Its cell has 64 Ru and 4 O, and one adsorbate on one side, which is 0.99 per nm².", "search": "The learned potential PET-MAD with D3 and another learned potential proposed poses from 240 starts and 48 further moves. DFT took a few steps in 10 trials, and went on to relax 2. The search was for the whole molecule, and didn't look for its reactions, whose products may lie much lower. Starts were put in contact, so a barrier may lie between the gas and a structure here.", "known_errors": "This sort of face wasn't checked against measurements. On others r²SCAN+rVV10 mostly bound small adsorbates too strongly, with mean errors of 23% for atoms, radicals and CO on bare metals, 31% for other molecules there and 41% on bare conducting compounds. Against the RPA on its own structures, on Cu, Ru, Mo and TiN, r²SCAN+rVV10 bound molecules more strongly by 0.42 eV on average (44%, in 38 cases), and atoms and radicals by 0.45 eV (12%, in 17). rev-vdW-DF2 did so by 21% and 13%. In 70 random cases, two searches that were at least as thorough as this one differed by over 0.05 eV in five (by up to 1.2 eV, or about 50%), and in a sixth only one of them found a minimum with the molecule whole. So a lower structure is missed in a few per cent or more. In 25 cases, 1.3 to 2 times the area moved the energy by 0.02 eV on average (1%), and 0.19 at most. On ten metallic faces two more held layers moved CO's and O's energies by 0.06 eV on average (2%), and by 0.13 at most.", "doubts": ["Some of these results are doubtful; see the notes after them."], "adsorption_energy_eV": {"r²SCAN+rVV10": -3.4, "rev-vdW-DF2": -2.96, "vdW-DF2": -1.84, "r²SCAN+rVV10 in VASP": -3.42}, "agreement": "The 3 functionals agree on the sign. They span 1.56 eV, or 46% of r²SCAN+rVV10's value.", "in_r²SCAN+rVV10": {"geometry": {"about": "A bond here is a distance within 0.4 Å of the sum of two covalent radii, or 0.3 Å with H.", "binding": "Its Mo is bonded to 1 O and 1 Ru of the surface; 2 of its N are each bonded to 1 Ru of the surface.", "bonds_to_the_surface": {"adsorbate Mo (which had bonds to 4 N) to surface Ru (which had 1 O among its neighbours)": {"ang": [2.48], "bond_index_ICOBI": [0.72]}, "adsorbate Mo (which had bonds to 4 N) to surface O (which had bonds to 3 Ru)": {"ang": [2.15], "bond_index_ICOBI": [0.36]}, "adsorbate N (which had bonds to 2 C and 1 Mo) to surface Ru": {"ang": [2.24, 2.25], "bond_index_ICOBI": [0.41, 0.39]}}, "height_of_its_lowest_N_over_the_outermost_O_ang": 1.09, "its_most_changed_bonds_free_and_adsorbed_ang": {"Mo–N": [[1.94, 2.345], [1.94, 2.253], [1.94, 1.998], [1.94, 1.958]], "C–N": [[1.453, 1.476], [1.453, 1.474], [1.453, 1.472], [1.453, 1.471]], "C–H": [[1.099, 1.083], [1.091, 1.098], [1.091, 1.084], [1.091, 1.084]]}, "largest_move_in_the_slab_but_for_H_ang": {"Ru": 0.15}, "shortest_distance_to_its_periodic_images_ang": 2.57}, "parts_of_the_energy_eV": {"straining_the_slab": 0.43, "straining_the_adsorbate": 3.56, "between_its_periodic_images_without_the_slab": -0.05, "joining_the_two_in_those_shapes": -7.34}, "rVV10's_term_within_the_whole_eV": -1.55, "bader_charges_e": {"net_on_the_adsorbate's_atoms": 0.41, "at_its_closest_bonds_before_and_after": {"surface Ru (which had 1 O among its neighbours)": [0.24, 0.07], "adsorbate Mo (which had bonds to 4 N)": [1.87, 1.91], "surface O (which had bonds to 3 Ru)": [-0.93, -1.04], "adsorbate N (which had bonds to 2 C and 1 Mo)": [-1.13, -1.08]}}, "dipole_of_the_free_adsorbate_debye": 0.0, "work_function_clean_and_covered_eV": [5.29, 3.3], "d_band_centre_of_the_clean_site_from_the_fermi_level_eV": {"Ru": -1.81}, "other_relaxed_structures": [{"binding": "Its Mo is bonded to 1 O and 2 Ru of the surface; 2 of its N are each bonded to 1 Ru of the surface; 1 of its H is bonded to 1 Ru of the surface; 1 of its C is bonded to 1 Ru of the surface.", "closest_bonds": ["adsorbate Mo (which had bonds to 4 N) to surface Ru (which had 1 O among its neighbours), 2.55 Å", "adsorbate Mo (which had bonds to 4 N) to surface Ru (which had 1 O among its neighbours), 2.97 Å"], "energy_from_the_same_zero_eV": -3.13}], "structure": {"about": "In Å, from the slab's nearest atom, with z along the outward normal.", "cell_ang": [[10.788, 0.0, 0.0], [-5.394, 9.343, 0.0], [0.0, 0.0, 31.0]], "adsorbate": ["Mo -2.68 -2.92 1.33", "C -2.56 0.07 2.09", "N -2.90 -1.31 2.42", "C -3.62 -1.28 3.69", "H -2.14 0.56 2.98", "H -3.47 0.63 1.80", "H -1.84 0.12 1.29", "H -4.01 -2.26 3.96", "H -4.45 -0.58 3.63", "H -2.95 -0.93 4.49", "C -5.39 -4.56 1.72", "N -4.99 -3.27 1.13", "C -5.84 -2.29 1.82", "H -4.87 -5.40 1.26", "H -6.46 -4.72 1.59", "H -5.16 -4.55 2.79", "H -5.80 -2.47 2.91", "H -5.54 -1.27 1.61", "H -6.88 -2.42 1.52", "C -2.12 -3.85 4.17", "N -2.59 -4.22 2.84", "C -2.71 -5.67 2.81", "H -1.28 -4.49 4.47", "H -1.78 -2.82 4.21", "H -2.91 -3.99 4.92", "H -1.77 -6.15 3.11", "H -2.97 -6.04 1.82", "H -3.48 -6.00 3.52", "C 0.04 -4.48 1.70", "N -0.45 -3.20 1.15", "C 0.27 -2.17 1.94", "H -0.49 -5.33 1.27", "H -0.10 -4.50 2.79", "H 1.11 -4.60 1.51", "H 0.09 -2.33 3.01", "H -0.05 -1.17 1.66", "H 1.35 -2.25 1.76"], "nearest_atoms_of_the_slab": ["O 0.00 0.00 0.00", "O -5.40 0.01 0.02", "O -2.73 -4.70 0.12", "O 2.69 -4.72 0.01", "Ru -5.37 -3.18 -1.07", "Ru -0.06 -3.16 -1.06", "Ru -2.72 -3.11 -1.15", "Ru -4.13 -5.56 -1.15", "Ru -1.30 -5.56 -1.14", "Ru -1.46 -0.87 -1.10", "Ru 1.26 -5.55 -1.13", "Ru -6.68 -5.55 -1.13", "Ru -8.11 -3.07 -1.11", "Ru -2.71 1.51 -1.21", "Ru -6.83 -0.86 -1.12", "Ru 1.42 -0.86 -1.12", "Ru -3.98 -0.85 -1.12", "Ru -0.02 1.61 -1.14", "Ru -0.02 -7.73 -1.13", "Ru -2.71 -7.83 -1.21"]}}, "as_the_other_functionals_relaxed_it": {"rev-vdW-DF2": {"lattice_longer_by_percent": 0.5, "bond_from_its_Mo_to_Ru_ang": 2.5}, "vdW-DF2": {"lattice_longer_by_percent": 3.6, "bond_from_its_Mo_to_Ru_ang": 2.59}}, "orbital_levels_from_the_vacuum_eV": {"about": "An empty level within 1.2 eV of the vacuum is left out.", "r²SCAN+rVV10": {"free_adsorbate": {"highest_filled": -2.67}}}, "notes_on_the_results": {"doubts": ["It counts as whole, but has 1 Mo–N bond stretched by over 18%, and so has gone part of the way to a reaction."]}, "runs_below": "They are those on the slab with its adsorbate, and any that ran out of memory. The references' had like inputs, and are left out with their warnings. The first steps were stopped after six on purpose, which our DFT code can call a failure.", "run_times": ["run in our DFT code that needed more memory: 71 s on 8 vCPUs (AMD EPYC).", "relaxations with a learned potential, and not DFT (105 atoms): 51 s on one shared H100.", "search for poses with the learned potential PET-MAD-S 1.6.0 and D3 (105 atoms): 1,621 s on 16 vCPUs (AMD EPYC).", "r²SCAN+rVV10 first steps from several poses in our DFT code, 3 runs (105 atoms): 619 to 1,204 s each on 8 vCPUs (AMD EPYC).", "r²SCAN+rVV10 relaxation in our DFT code, 2 runs (105 atoms): 534 to 962 s each on 8 vCPUs (AMD EPYC).", "r²SCAN+rVV10 single point in our DFT code, 2 runs (105 atoms): 355 to 2,698 s each on 16 vCPUs (AMD EPYC).", "rev-vdW-DF2 relaxation in our DFT code (105 atoms): 530 s on 8 vCPUs (AMD EPYC).", "rev-vdW-DF2 single point in our DFT code (105 atoms): 96 s on 16 vCPUs (AMD EPYC).", "vdW-DF2 relaxation in our DFT code (105 atoms): 599 s on 8 vCPUs (AMD EPYC).", "vdW-DF2 single point in our DFT code (105 atoms): 98 s on 16 vCPUs (AMD EPYC)."]}